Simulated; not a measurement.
{"formula": "ZnHfN2", "space_group": "P3m1", "property": "Seebeck coefficient against doping and temperature", "of": {"carriers": "electrons"}, "method": {"name": "Boltzmann equation at a constant relaxation time, on HSE06's bands with spin–orbit coupling, as our own script fitted them to its levels and r²SCAN's", "program": "The DFT code and BoltzTraP2 26.3.1"}, "notes": ["BoltzTraP2 interpolated the bands from 604 k-points that symmetry leaves distinct, and misses further points near the edges by about 1 meV.", "Each mass is that of one parabolic band with as many electrons and the same conductivity or Seebeck coefficient.", "The values without an axis are for grains of all orientations side by side.", "While one sign of carrier conducts, the coefficient depends on how the relaxation time changes with energy, and not on its length. The second set of values has scattering in proportion to the density of states, which in doped crystals missed measurements by more, nearly always falling short, and sometimes had the wrong sign.", "Doping only moves the Fermi level in the static crystal's bands, which is crude at 10²¹ per cm³. Phonon drag and polarons are left out, and whether the crystal can be so doped or so heated isn't calculated.", "The remaining notes are on the crystal's structure and ground state.", "The gap in r²SCAN is typically 20 to 30% too narrow, by our tests."], "caution": "Some of these results are doubtful; see the notes after them.", "structure": {"cell": {"a": 3.246, "c": 5.281}, "sites": [["Zn", "1a", 0, 0, 0], ["Hf", "1b", "1/3", "2/3", 0.4493], ["N", "1a", 0, 0, 0.6345], ["N", "1c", "2/3", "1/3", 0.1946]], "relaxed_in": "r²SCAN", "starting_structure": "a calculated one from the Materials Project"}, "values": {"net_doping_per_cm3": [1e+18, 1e+19, 1e+20, 1e+21], "seebeck_coefficient_microvolt_per_K": {"300 K": [-702, -504, -310, -132], "600 K": [-780, -582, -384, -190], "900 K": [-818, -619, -421, -224]}, "seebeck_coefficient_with_scattering_by_density_of_states_microvolt_per_K": {"300 K": [-614, -417, -234, -110], "600 K": [-744, -546, -351, -174], "900 K": [-797, -599, -402, -211]}, "seebeck_coefficient_by_axis_microvolt_per_K": {"a": {"300 K": [-706, -508, -314, -135], "600 K": [-784, -585, -387, -192], "900 K": [-820, -622, -423, -226]}, "c": {"300 K": [-666, -468, -275, -104], "600 K": [-749, -551, -353, -163], "900 K": [-791, -593, -395, -201]}}, "conductivity_over_relaxation_time_1e18_per_ohm_m_s": {"300 K": [0.032, 0.32, 3.2, 30], "600 K": [0.03, 0.3, 3.0, 29], "900 K": [0.028, 0.28, 2.8, 28]}, "conductivity_over_relaxation_time_by_axis_1e18_per_ohm_m_s": {"a": {"300 K": [0.043, 0.43, 4.2, 41], "600 K": [0.041, 0.41, 4.1, 40], "900 K": [0.039, 0.39, 3.9, 38]}, "c": {"300 K": [0.012, 0.12, 1.1, 8.5], "600 K": [0.0082, 0.082, 0.8, 7.0], "900 K": [0.0068, 0.068, 0.67, 6.2]}}, "fermi_level_above_the_conduction_band_bottom_eV": {"300 K": [-0.14, -0.08, -0.01, 0.07], "600 K": [-0.34, -0.22, -0.1, 0.04], "900 K": [-0.56, -0.38, -0.2, 0.0]}, "conductivity_mass_in_electron_masses": {"300 K": [0.87, 0.87, 0.88, 0.92], "600 K": [0.94, 0.94, 0.95, 0.97], "900 K": [1.0, 1.0, 1.0, 1.0]}, "seebeck_mass_in_electron_masses": {"300 K": [5.0, 5.0, 5.1, 5.1], "600 K": [4.6, 4.6, 4.6, 4.4], "900 K": [4.1, 4.1, 4.1, 3.9]}, "highest_power_factor_over_relaxation_time_1e10_W_per_m_K2_s": {"300 K": 54, "600 K": 100, "900 K": 140}, "doping_at_that_power_factor_per_cm3": {"300 K": 8e+20, "600 K": 1e+21, "900 K": 1e+21}, "seebeck_coefficient_at_that_power_factor_microvolt_per_K": {"300 K": -152, "600 K": -190, "900 K": -224}, "gap_of_these_bands_eV": 3.3}, "ground_state": {"method": "r²SCAN", "program": "dft", "energy_above_hull_meV_per_atom": 0, "magnetic_order": "none"}, "notes_on_the_results": {"notes": ["The bands are r²SCAN's, corrected by a fit to HSE06's own levels at 72 k-points. Near the edges the fit misses a point that is left out of it by about 4 meV, on average.", "The bands have a gap of 3.30 eV, against a gap of 2.60 eV in r²SCAN with spin–orbit coupling.", "Within 0.3 eV of their bottom, the conduction bands have minima at a point near k = (0, 0.37, 0.39) (6 valleys, with one spin) and at a point near k = (0, 0.36, 0.39) (6 valleys, with one spin, 0.02 eV higher). Here k is in the reciprocal axes of the conventional cell. Valleys with a barrier of under 15 meV between them count as one. Where the coupling parts the spins, a valley that is named for a point may lie beside it.", "The highest power factor is sought among the dopings of 10¹⁷ to 10²¹ per cm³ that give the coefficient the carriers' own sign, and leave the Fermi level within 0.5 eV of the gap. At 600 and 900 K it is still rising at one of those limits.", "The remaining notes are on the crystal's structure and ground state.", "Learned potentials relaxed some other structures of this formula and put them higher, and DFT didn't calculate them, so one may still be lower."], "on_the_method": {"known_error": "In our only tests with gaps over 1 eV in r²SCAN, on three oxides and TiCoSb, whose gaps reach 2.2 eV, it fell short of all 14 measured coefficients, typically by a third."}}, "run_times": {"this_property": ["r²SCAN+SOC single point with band energies, 8 runs (4 atoms, 240 k-points): from 10 s (bands at 24 k-points) to 50 s (bands at 130 k-points) on 4 vCPUs, summing to 3.0 min.", "Gaussian-process model of a hybrid's correction to the bands, 3 runs: 2 s each on 4 vCPUs, summing to 6 s.", "HSE06+SOC single point with band energies, 2 runs (4 atoms, 144 k-points, light settings): 63 s (bands at 20 k-points) and 64 s (bands at 28 k-points) on 16 vCPUs (AMD EPYC).", "BoltzTraP2, band interpolation and Boltzmann transport (4 atoms, 8 bands, 604 irreducible k-points): 17 s on 4 vCPUs (Intel Xeon).", "BoltzTraP2, band interpolation and search for valleys (4 atoms, 8 bands, 604 irreducible k-points): 15 s on 4 vCPUs (Intel Xeon).", "Together these used 48 vCPU-minutes."]}}